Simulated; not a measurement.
{"formula": "EuMgCdTl", "space_group": "F-43m", "property": "plasma frequency and Fermi velocity", "method": {"name": "r²SCAN", "program": "The DFT code and BoltzTraP2 26.3.1", "known_error": "In our tests on 28 metals, its plasma frequencies missed the measured ones by 13% in the median and were mostly too high, most of all in the magnets Fe and FeSn, at 1.7 and 2.6 times the measured."}, "notes": ["BoltzTraP2 interpolated the bands from 290 irreducible k-points. The sums over the Fermi surface are at 300 K, without spin–orbit coupling. The plasma frequency is Drude's, unscreened. All electrons are taken to have one mean free path λ, which isn't calculated. Correlations that make electrons heavier are left out.", "These are the figures of the magnetic order that is given, and can change much with that order.", "The remaining notes are on the crystal's structure and ground state.", "r²SCAN puts Eu's filled 4f levels too high, which narrows the gap of a compound of divalent Eu or closes it, and its volume can be 5% too small.", "r²SCAN can choose the wrong magnetic order in a metal."], "values": {"plasma_frequency_eV": 4.44, "rms_fermi_velocity_1e5_m_per_s": 7.32, "resistivity_times_mean_free_path_1e-16_ohm_m2": 18.5}, "structure": {"cell": {"a": 7.434}, "sites": [["Eu", "4a", 0, 0, 0], ["Mg", "4b", 0.5, 0.5, 0.5], ["Cd", "4c", 0.25, 0.25, 0.25], ["Tl", "4d", 0.75, 0.75, 0.75]], "relaxed_in": "r²SCAN", "starting_structure": "a calculated one from the Alexandria database"}, "ground_state": {"method": "r²SCAN", "program": "dft", "energy_above_hull_meV_per_atom": 0, "magnetic_order": "antiferromagnetic"}, "notes_on_the_results": {"notes": ["On their own k-mesh, these sums have 0.36 states per eV and atom at the Fermi level."]}, "run_times": {"this_property": ["r²SCAN single point with band energies, 5 runs (8 atoms, 500 k-points, spin-polarised): from 11 s (bands at 48 k-points) to 53 s (bands at 290 k-points) on 16 vCPUs, summing to 2.6 min.", "BoltzTraP2, band interpolation and Boltzmann transport, 3 runs (8 atoms, 12 bands): from 7 s (48 irreducible k-points) to 15 s (290 irreducible k-points) on 4 vCPUs (AMD EPYC), summing to 34 s.", "Together these used 44 vCPU-minutes."]}}